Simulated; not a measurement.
{"formula": "CaPd3V4O12", "space_group": "Im-3", "property": "surface energy and work function", "of": {"face": "(1 0 0)", "terminations": ["2 O, with 2 O at 0.16 Å and 4 V at 0.49 Å beneath it as cut", "CaPd3O4, with 2 O at 1.36 Å beneath it as cut"]}, "method": {"name": "r²SCAN on a slab", "program": "dft", "known_error": "In our r²SCAN tests on four faces of Fe and Ni, work functions were 0.25 to 1.0 eV too low, and Fe's mean surface energy matched measurement; other magnets' are untested."}, "notes": ["The slab was started in the crystal's magnetic order, and no other was tried at the face.", "The surface stress is rough: in our test on one face of a metal, it went from 0.8 to 1.9 N/m with the mesh and the thickness.", "The moments are sizes, for each element's outermost atoms, however deep those lie. Each is within a sphere whose radius is about 0.4 of its atom's shortest bond, so a change in that bond at the face changes the value by that alone.", "The cut breaks 7.3 Ca–O (2.56 Å), 7.3 Pd–O (2.04 Å) and 7.3 V–O (1.94 Å) bonds per nm², besides 7.3 Pd–O (2.79 Å) contacts, for the two new faces together.", "The slab's two sides differ, so its energy and stress are their means, and any pair of numbers is in the order of the terminations.", "The slab's atoms weren't shaken in DFT, so any distortion that orders the orbitals at the face may have been missed. In our tests with a U on six faces whose ions have a choice of orbitals, shaking lowered two surface energies, by 12 and 23%.", "The slab is bare and stoichiometric. A learned potential (PET-OMat) chose its cut and starting positions, from which r²SCAN relaxed it, with its middle held. A reconstruction may have been missed, and no other thickness was tried.", "The remaining notes are on the crystal's structure and ground state.", "The measured crystal that matches it was made under high pressure, and may be only metastable at normal pressure.", "Without a U, r²SCAN can turn an insulating oxide or halide with moments into a metal.", "r²SCAN can give a metal moments that are too large, or that the real one lacks, and can choose the wrong order."], "caution": "Some of these results are doubtful; see the notes after them.", "values": {"mean_surface_energy_J_per_m2": 1.16, "work_function_eV": [4.81, 4.27], "mean_tensile_surface_stress_averaged_over_directions_N_per_m": 0.9, "outer_atoms_move_out_from_slab_middle_A": [{"O": 0.09}, {"Ca": -0.14, "Pd": {"least": -0.31, "greatest": 0.12}, "O": {"least": -0.11, "greatest": 0.02}}], "moment_within_spheres_of_topmost_atoms_μB": [{"V": {"least": 0.26, "greatest": 0.7}}, {"V": {"least": 0.19, "greatest": 0.94}}], "their_moment_within_spheres_in_the_crystal_μB": [{"V": 0.88}, {"V": 0.88}]}, "structure": {"cell": {"a": 7.389}, "sites": [["Ca", "2a", 0, 0, 0], ["Pd", "6b", 0, 0.5, 0.5], ["V", "8c", 0.25, 0.25, 0.25], ["O", "24g", 0, 0.1844, 0.2937]], "relaxed_in": "r²SCAN", "starting_structure": "a measured one from the Crystallography Open Database", "slab": {"atoms": 60, "thickness_A": 11.1, "surface_cell": {"a": 7.39, "b": 7.39, "gamma": 90.0}}}, "ground_state": {"method": "r²SCAN", "program": "dft", "energy_above_hull_meV_per_atom": 145, "magnetic_order": "ferromagnetic"}, "notes_on_the_results": {"notes": ["Relaxing forms new Pd–O bonds of 2.08 Å in place of severed ones.", "In r²SCAN+U (U = 1 eV on V) the crystal is a metal. Here it's relaxed and cut without the U, which our slabs keep only for closed shells, or for magnets with a clear gap. The slab's d or f electrons may still have settled in other orbitals than the crystal's, which isn't checked directly.", "The remaining notes are on the crystal's structure and ground state.", "The V ions lie on a symmetry axis and, by a rough count from the net moment, may have their d level partly filled, and no run started from a Jahn–Teller distortion that alternates from ion to ion. So r²SCAN could have missed a gap that needs such a distortion, or an order of the orbitals or charges."]}, "run_times": {"this_property": ["The learned potential PET-OMat, first guess at the structure, which DFT may not use (20 atoms): 8 s on 4 vCPUs (Intel Xeon).", "The learned potential PET-OMat, screening and relaxations of candidate slabs, 4 runs: from 99 s (at most 96 atoms, 1 face) to 5.0 min (at most 148 atoms, 4 faces) on 16 vCPUs (AMD EPYC), summing to 14 min.", "r²SCAN relaxation in a fixed cell, 4 runs (spin-polarised, cell with vacuum): from 2.4 min (40 atoms, 36 k-points, 6 steps) to 16 min (60 atoms, 25 k-points, 19 steps) on 16 vCPUs, summing to 39 min.", "r²SCAN single point, 7 runs (spin-polarised): from 2.0 min (40 atoms, 81 k-points, cell with vacuum) to 17 min (80 atoms, 54 k-points, cell with vacuum) on 16 vCPUs, summing to 46 min.", "Together these used 26 vCPU-hours.", "These runs were for 4 cuts of its faces together."]}}